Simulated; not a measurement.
{"formula": "Nb2RuB2", "space_group": "P4/mnc", "property": "shifts of the vibrations at Γ with pressure", "method": {"name": "harmonic modes at Γ, from force constants by perturbation theory in r²SCAN, in cells with 2% less and more volume, with the shape and atoms relaxed", "program": "The DFT code, with our own scripts for the modes and their slopes", "known_error": "In our only test on a metal, Sb, the slope was nearly twice the measured one, while in 14 insulators without moments, half of 62 measured slopes, all under 10 cm⁻¹ per GPa, were met within 0.4."}, "notes": ["A Grüneisen parameter is −d ln ν/d ln V, and a slope is that times the frequency over the bulk modulus, both at zero pressure and 0 K.", "In our tests, two codes' Grüneisen parameters differed by up to 0.15 for lines above 170 cm⁻¹, and mostly by up to 0.4 for those from 90 to 150, and none under 90 was compared. For a line near 90 cm⁻¹ that pressure softens fast, they were −5.9 and −4.4.", "In our tests on 20 non-magnetic metals in r²SCAN, 1.5 times the k-points along each axis changed the highest line's Grüneisen parameter by 3% or less in 18, and by 10 and 14% in the other two.", "The k-points can move a metal's low modes far: in our tests a denser mesh raised one by half in one metal, and made a large imaginary one real in another."], "caution": "Some of these results are doubtful; see the notes after them.", "structure": {"cell": {"a": 5.899, "c": 6.811}, "sites": [["Nb", "8h", 0.1667, 0.313, 0], ["Ru", "4e", 0, 0, 0.2792], ["B", "8g", 0.1122, 0.6122, 0.25]], "relaxed_in": "r²SCAN", "starting_structure": "a calculated one from the Open Quantum Materials Database"}, "values": {"highest_mode_slope_cm-1_per_GPa": 3.8, "highest_mode_gruneisen_parameter": 1.73, "least_gruneisen_parameter_of_modes_from_50_cm-1": 0.7, "modes": [{"frequency_cm-1": 156, "symmetry": "A1g", "allowed_in": "Raman", "gruneisen_parameter": 0.7, "slope_cm-1_per_GPa": 0.4, "kinetic_energy_and_motion": "Ru 80%, Nb 20%"}, {"frequency_cm-1": 156, "symmetry": "Eg", "allowed_in": "Raman", "gruneisen_parameter": 2.0, "slope_cm-1_per_GPa": 1.1, "kinetic_energy_and_motion": "Nb 88%"}, {"frequency_cm-1": 158, "symmetry": "A1u", "allowed_in": "neither Raman nor infrared", "gruneisen_parameter": 2.2, "slope_cm-1_per_GPa": 1.2, "kinetic_energy_and_motion": "Ru 87%"}, {"frequency_cm-1": 164, "symmetry": "B2g", "allowed_in": "Raman", "gruneisen_parameter": 1.9, "slope_cm-1_per_GPa": 1.1, "kinetic_energy_and_motion": "Nb 100%"}, {"frequency_cm-1": 167, "symmetry": "A2u", "allowed_in": "infrared", "gruneisen_parameter": 2.4, "slope_cm-1_per_GPa": 1.4, "kinetic_energy_and_motion": "Ru 67%, Nb 30%"}, {"frequency_cm-1": 169, "symmetry": "Eu", "allowed_in": "infrared", "gruneisen_parameter": 1.9, "slope_cm-1_per_GPa": 1.1, "kinetic_energy_and_motion": "Nb 78%, Ru 21%"}, {"frequency_cm-1": 176, "symmetry": "B2u", "allowed_in": "neither Raman nor infrared", "gruneisen_parameter": 2.18, "slope_cm-1_per_GPa": 1.4, "kinetic_energy_and_motion": "Nb 98%"}, {"frequency_cm-1": 177, "symmetry": "B1g", "allowed_in": "Raman", "gruneisen_parameter": 1.41, "slope_cm-1_per_GPa": 0.9, "kinetic_energy_and_motion": "Nb 98%"}, {"frequency_cm-1": 181, "symmetry": "A2g", "allowed_in": "neither Raman nor infrared", "gruneisen_parameter": 1.41, "slope_cm-1_per_GPa": 0.9, "kinetic_energy_and_motion": "Ru 82%, Nb 18%"}, {"frequency_cm-1": 182, "symmetry": "B1u", "allowed_in": "neither Raman nor infrared", "gruneisen_parameter": 2.13, "slope_cm-1_per_GPa": 1.4, "kinetic_energy_and_motion": "Nb 99%"}, {"frequency_cm-1": 188, "symmetry": "Eg", "allowed_in": "Raman", "gruneisen_parameter": 1.81, "slope_cm-1_per_GPa": 1.2, "kinetic_energy_and_motion": "Ru 94%"}, {"frequency_cm-1": 197, "symmetry": "Eu", "allowed_in": "infrared", "gruneisen_parameter": 1.37, "slope_cm-1_per_GPa": 1.0, "kinetic_energy_and_motion": "Nb 63%, Ru 35%"}, {"frequency_cm-1": 200, "symmetry": "Eu", "allowed_in": "infrared", "gruneisen_parameter": 1.78, "slope_cm-1_per_GPa": 1.3, "kinetic_energy_and_motion": "Nb 63%, Ru 37%"}, {"frequency_cm-1": 201, "symmetry": "A1g", "allowed_in": "Raman", "gruneisen_parameter": 1.54, "slope_cm-1_per_GPa": 1.1, "kinetic_energy_and_motion": "Nb 96%"}, {"frequency_cm-1": 201, "symmetry": "Eg", "allowed_in": "Raman", "gruneisen_parameter": 1.8, "slope_cm-1_per_GPa": 1.3, "kinetic_energy_and_motion": "Ru 65%, Nb 33%"}, {"frequency_cm-1": 208, "symmetry": "Eg", "allowed_in": "Raman", "gruneisen_parameter": 1.73, "slope_cm-1_per_GPa": 1.3, "kinetic_energy_and_motion": "Nb 69%, Ru 30%"}, {"frequency_cm-1": 222, "symmetry": "A1u", "allowed_in": "neither Raman nor infrared", "gruneisen_parameter": 2.01, "slope_cm-1_per_GPa": 1.6, "kinetic_energy_and_motion": "Nb 87%"}, {"frequency_cm-1": 223, "symmetry": "A2g", "allowed_in": "neither Raman nor infrared", "gruneisen_parameter": 1.85, "slope_cm-1_per_GPa": 1.5, "kinetic_energy_and_motion": "Nb 81%, Ru 18%"}, {"frequency_cm-1": 226, "symmetry": "B1g", "allowed_in": "Raman", "gruneisen_parameter": 1.35, "slope_cm-1_per_GPa": 1.1, "kinetic_energy_and_motion": "Nb 95%"}, {"frequency_cm-1": 239, "symmetry": "Eu", "allowed_in": "infrared", "gruneisen_parameter": 1.61, "slope_cm-1_per_GPa": 1.4, "kinetic_energy_and_motion": "Nb 72%, Ru 26%"}, {"frequency_cm-1": 244, "symmetry": "A2g", "allowed_in": "neither Raman nor infrared", "gruneisen_parameter": 1.53, "slope_cm-1_per_GPa": 1.3, "kinetic_energy_and_motion": "Nb 97%"}, {"frequency_cm-1": 249, "symmetry": "Eu", "allowed_in": "infrared", "gruneisen_parameter": 1.98, "slope_cm-1_per_GPa": 1.8, "kinetic_energy_and_motion": "Nb 56%, Ru 44%"}, {"frequency_cm-1": 256, "symmetry": "B2g", "allowed_in": "Raman", "gruneisen_parameter": 1.8, "slope_cm-1_per_GPa": 1.6, "kinetic_energy_and_motion": "Nb 100%"}, {"frequency_cm-1": 269, "symmetry": "A1g", "allowed_in": "Raman", "gruneisen_parameter": 2.05, "slope_cm-1_per_GPa": 1.9, "kinetic_energy_and_motion": "Nb 81%, Ru 19%"}, {"frequency_cm-1": 428, "symmetry": "Eg", "allowed_in": "Raman", "gruneisen_parameter": 2.19, "slope_cm-1_per_GPa": 3.3, "kinetic_energy_and_motion": "B 95%; shifts B₂ groups"}, {"frequency_cm-1": 455, "symmetry": "Eu", "allowed_in": "infrared", "gruneisen_parameter": 2.09, "slope_cm-1_per_GPa": 3.4, "kinetic_energy_and_motion": "B 92%; shifts B₂ groups"}, {"frequency_cm-1": 494, "symmetry": "B1u", "allowed_in": "neither Raman nor infrared", "gruneisen_parameter": 1.72, "slope_cm-1_per_GPa": 3.0, "kinetic_energy_and_motion": "B 100%; shifts B₂ groups"}, {"frequency_cm-1": 505, "symmetry": "Eg", "allowed_in": "Raman", "gruneisen_parameter": 1.47, "slope_cm-1_per_GPa": 2.6, "kinetic_energy_and_motion": "B 97%; shifts B₂ groups"}, {"frequency_cm-1": 512, "symmetry": "A2u", "allowed_in": "infrared", "gruneisen_parameter": 1.65, "slope_cm-1_per_GPa": 3.0, "kinetic_energy_and_motion": "B 95%; stretches Nb–B"}, {"frequency_cm-1": 514, "symmetry": "B1g", "allowed_in": "Raman", "gruneisen_parameter": 1.58, "slope_cm-1_per_GPa": 2.9, "kinetic_energy_and_motion": "B 98%; turns B₂ groups"}, {"frequency_cm-1": 520, "symmetry": "Eu", "allowed_in": "infrared", "gruneisen_parameter": 1.43, "slope_cm-1_per_GPa": 2.6, "kinetic_energy_and_motion": "B 97%; shifts B₂ groups"}, {"frequency_cm-1": 529, "symmetry": "A2g", "allowed_in": "neither Raman nor infrared", "gruneisen_parameter": 1.53, "slope_cm-1_per_GPa": 2.9, "kinetic_energy_and_motion": "B 98%; stretches Nb–B"}, {"frequency_cm-1": 550, "symmetry": "Eg", "allowed_in": "Raman", "gruneisen_parameter": 1.61, "slope_cm-1_per_GPa": 3.1, "kinetic_energy_and_motion": "B 98%; turns B₂ groups"}, {"frequency_cm-1": 554, "symmetry": "B1u", "allowed_in": "neither Raman nor infrared", "gruneisen_parameter": 1.59, "slope_cm-1_per_GPa": 3.1, "kinetic_energy_and_motion": "B 100%; turns B₂ groups"}, {"frequency_cm-1": 577, "symmetry": "A2u", "allowed_in": "infrared", "gruneisen_parameter": 1.62, "slope_cm-1_per_GPa": 3.3, "kinetic_energy_and_motion": "B 96%; stretches Nb–B"}, {"frequency_cm-1": 582, "symmetry": "B1g", "allowed_in": "Raman", "gruneisen_parameter": 1.59, "slope_cm-1_per_GPa": 3.3, "kinetic_energy_and_motion": "B 95%; shifts B₂ groups"}, {"frequency_cm-1": 587, "symmetry": "A1g", "allowed_in": "Raman", "gruneisen_parameter": 1.93, "slope_cm-1_per_GPa": 4.0, "kinetic_energy_and_motion": "B 97%; stretches B–B"}, {"frequency_cm-1": 591, "symmetry": "A2g", "allowed_in": "neither Raman nor infrared", "gruneisen_parameter": 1.5, "slope_cm-1_per_GPa": 3.1, "kinetic_energy_and_motion": "B 98%; stretches Nb–B"}, {"frequency_cm-1": 598, "symmetry": "Eu", "allowed_in": "infrared", "gruneisen_parameter": 1.41, "slope_cm-1_per_GPa": 3.0, "kinetic_energy_and_motion": "B 98%; turns B₂ groups"}, {"frequency_cm-1": 601, "symmetry": "A1u", "allowed_in": "neither Raman nor infrared", "gruneisen_parameter": 1.91, "slope_cm-1_per_GPa": 4.1, "kinetic_energy_and_motion": "B 100%; stretches B–B"}, {"frequency_cm-1": 612, "symmetry": "B2u", "allowed_in": "neither Raman nor infrared", "gruneisen_parameter": 1.81, "slope_cm-1_per_GPa": 3.9, "kinetic_energy_and_motion": "B 98%; stretches B–B"}, {"frequency_cm-1": 624, "symmetry": "B2g", "allowed_in": "Raman", "gruneisen_parameter": 1.73, "slope_cm-1_per_GPa": 3.8, "kinetic_energy_and_motion": "B 100%; stretches B–B"}], "bulk_modulus_GPa": 282, "percent_change_of_axes_for_1_percent_of_volume": {"a": 0.33, "c": 0.35}}, "ground_state": {"method": "r²SCAN", "program": "dft", "energy_above_hull_meV_per_atom": 33, "magnetic_order": "none"}, "notes_on_the_results": {"notes": ["If it's really a metal, free electrons largely hide the infrared lines.", "A separate calculation of its harmonic spectrum, by frozen waves, found no imaginary mode at its own wavevectors."]}, "run_times": {"this_property": ["r²SCAN relaxation in a fixed cell, 5 runs (20 atoms, 360 k-points): from 13 s (3 steps) to 29 s (5 steps) on 16 vCPUs (AMD EPYC), summing to 1.8 min.", "r²SCAN DFPT Γ-point phonons with their ground state, 3 runs (20 atoms, 360 k-points): 23 to 26 min each on 16 vCPUs (AMD EPYC), summing to 75 min.", "Together these used 21 vCPU-hours."]}}